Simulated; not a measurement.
{"film": "amorphous InGaZnO₄", "defect": "one added H", "method": "Plane-wave PAW DFT in VASP 6.6.1, with the potentials In_d, Ga_d_GW, Zn, O and H, at 450 eV, in a periodic amorphous cell of about 72 metal atoms, made self-consistent at the one k-point (¼, ¼, ¼). Each run begins with a rough one in PBEsol, which in a charged cell gives a BRMIX warning, as it starts from neutral atoms. Every run is a single point at a structure that r²SCAN relaxed in our DFT code, in a cell that a learned potential had quenched. A defect's structure is a minimum from a search about one site. It needn't be the lowest there, nor its charge the stable one. The cell has one defect for about 100 O, and a uniform background cancels any charge. Its O are matched to the perfect film's by the least movement, which also names any vacant site, and a distance from the defect is from the nearest of that site and its H. r²SCAN and LAK are meta-GGAs, and HSE06 is a screened hybrid. A quadrupole coupling, as NMR sees it, is C_Q = eQV_zz/h, where V_zz is the largest principal value in size of the electric field gradient at the nucleus, with the atoms at rest and no spin. η is that tensor's asymmetry, from 0 to 1, and near 1 the sign of C_Q means little. Q is 2.85783 for ²H, −25.58 for ¹⁷O, 772 for ¹¹⁵In, 107 for ⁷¹Ga and 122 for ⁶⁷Zn, in mb (Pyykkö, Mol. Phys. 116, 1328, 2018), the last good to 8%. The cores are frozen, so their polarisation is left out. The atoms described are any H, any hydroxyl's O, the nearest metal to any H on metal and, where electrons are trapped, the nearby metal or pair of metals whose spheres gain most s electrons in r²SCAN. Beside an H, those must also match the metals that hold the electrons in our DFT code. If that leaves no O or no metal, the most changed one is added, which is that within 4 Å whose 1s level the defect moves most, up or down. In, Ga and Zn count as bonded to O within 2.65, 2.35 and 2.5 Å, and to H within 2.45, 2.2 and 2.25, and H to O within 1.3.", "film's_making": "The film is modelled by 8 cubic, periodic and stoichiometric cells of 168 atoms, with no surface and no hydrogen of their own. A learned potential cooled each from a melt, at 10 K/ps from 1,900 to 700 K, at no pressure. r²SCAN relaxed the cells to zero pressure, though a cube keeps a shear stress of about 1 GPa, and aged them: it put a vacancy (neutral, and +2) or a proton at each O, or a hydride beside each metal atom, relaxed, undid that and relaxed again, and kept any form that was over 0.04 eV lower with no O–O or metal–metal bond. A wider search can still find lower ones. A sputtered or ALD film isn't made so, and its structure may differ.", "known_errors": "Against PySCF's r²SCAN with all electrons in 11 small molecules, the gradients at In, Ga and Zn were on average 10 to 12% too small with the usual potentials, and 2 to 4% with semicore ones, which free the next s and p shells. With either they were about 4% too small at O, and 3% too large at H. In four cells of amorphous InGaZnO₄, semicore potentials raised In's by 10%, Ga's by 9% and Zn's by 4%. No value here is corrected for that. In five defects' cells with the usual potentials, a cutoff of 600 eV or four k-points moved an element's in r²SCAN by under 1% on average. No larger cell was tried, and no second code has repeated a film.", "lab_check": "Against seven measured couplings of Zn, Ga and O in crystalline oxides and hydroxides, r²SCAN's median miss was 20%, which misses our bar of 15%, LAK's 20% and HSE06's 18%. r²SCAN's were 20 to 26% too small at three Ga, 43% at the one Zn, and up to 17% too large at three O. With semicore potentials, which we tried afterwards, its median miss was 18%. We found none at In or H, or in a film.", "series": "Quadrupole couplings: added H atoms in amorphous InGaZnO₄", "cell": {"name": "cell 2, site 134", "atoms_with_no_defect": "In24 Ga24 Zn24 O96", "side_Å": 12.93, "film's_density_g/cm³": 5.84}, "charge": "+1", "hydrogen_is": "a hydroxyl", "atoms_within_4_Å_of_the_defect_or_described_below,_by_their_numbers_in_this_cell,_xyz_in_Å": "H 168: 0.00 0.00 0.00; O 152: -0.62 -0.49 -0.58; O 157: 0.58 -0.01 1.71; O 134: 2.11 -0.32 -1.03; Ga 46: -1.56 0.77 -1.68; In 14: -0.55 -1.77 1.64; In 0: 0.78 -1.71 -1.89; O 96: 0.06 1.65 -2.22; In 9: 2.60 -0.23 1.30; O 90: 0.96 -2.84 0.45; In 16: 1.99 1.83 -1.41; O 160: -3.17 -0.17 -0.81; O 84: -2.68 -1.04 1.97; O 88: 3.09 1.62 0.48; O 146: -1.26 2.14 2.64; In 13: 0.61 1.38 3.33; Zn 62: -2.57 0.81 2.50; Zn 52: -3.24 -1.87 0.39; O 119: -0.67 -3.16 -2.02; O 72: -1.80 -3.41 0.89; O 91: -2.23 0.07 -3.27; O 125: -2.45 2.40 -2.00; Zn 55: -0.46 3.65 1.56", "nuclei": [{"nucleus": "²H of atom 168", "is": "a hydroxyl's H", "neighbours_(and_how_many_O_each_metal_has)": "nearest O at 0.982 and 1.81 Å; its O has Ga at 1.91 Å (5 O), In at 2.27 Å (6 O), In at 2.57 Å (6 O)", "C_Q_MHz": {"r²SCAN": 0.241, "LAK": 0.239, "HSE06": 0.243}, "η": {"r²SCAN": 0.08, "LAK": 0.08, "HSE06": 0.08}}, {"nucleus": "¹⁷O of atom 152", "is": "a hydroxyl's O", "neighbours_(and_how_many_O_each_metal_has)": "Ga at 1.91 Å (5 O), In at 2.27 Å (6 O), In at 2.57 Å (6 O); H at 0.982 Å", "from_the_defect_Å": 0.98, "in_the_perfect_film": "Ga at 1.85 Å (5 O), In at 2.14 Å (6 O), In at 2.24 Å (6 O)", "moved_from_there_Å": 0.37, "in_the_perfect_film_in_r²SCAN": {"C_Q_MHz": 5.28, "η": 0.68}, "C_Q_MHz": {"r²SCAN": -4.95, "LAK": -5.19, "HSE06": -4.97}, "η": {"r²SCAN": 0.94, "LAK": 0.87, "HSE06": 0.95}}, {"nucleus": "¹¹⁵In of atom 0", "is": "the most changed metal within 4 Å", "neighbours": "O at 2.05, 2.11, 2.22, 2.25, 2.27 and 2.61 Å; nearest metal Zn at 3.04 Å", "from_the_defect_Å": 2.66, "in_the_perfect_film": "O at 2.06, 2.11, 2.14, 2.27, 2.33 and 2.54 Å; nearest metal Zn at 3.08 Å", "moved_from_there_Å": 0.1, "in_the_perfect_film_in_r²SCAN": {"C_Q_MHz": -295, "η": 0.78}, "C_Q_MHz": {"r²SCAN": -338, "LAK": -337, "HSE06": -358}, "η": {"r²SCAN": 0.13, "LAK": 0.13, "HSE06": 0.13}}], "other_atoms_within_4_Å": {"columns": "the atom (and its neighbours), its distance from the defect in Å, C_Q in MHz in the perfect film in r²SCAN, the same here in r²SCAN, LAK and HSE06, and η here in r²SCAN", "rows": ["O 157 (In3) 1.81 4.95 3.87 3.50 4.13 0.25", "O 134 (In3Zn) 2.37 -1.76 -1.83 -1.72 -1.96 0.23", "Ga 46 (5 O) 2.41 -21.8 15.0 15.0 15.6 0.58", "In 14 (6 O) 2.48 196 176 173 183 0.54", "O 96 (InGa2) 2.77 5.18 5.35 5.00 5.57 0.12", "In 9 (5 O) 2.92 -307 287 284 -301 0.97", "O 90 (In3Ga) 3.04 3.67 3.63 3.38 3.81 0.78", "In 16 (5 O) 3.04 188 -160 -158 -170 0.99", "O 160 (InGa2Zn) 3.28 -2.72 -2.30 2.20 -2.37 0.96", "O 84 (InGaZn2) 3.48 3.68 3.19 3.04 3.28 0.23", "O 88 (In4) 3.52 -1.70 -1.98 -1.86 -2.09 0.80", "O 146 (InZn3) 3.63 -2.59 -2.43 -2.28 2.49 0.95", "In 13 (6 O) 3.66 185 166 164 175 0.35", "Zn 62 (4 O) 3.68 33.4 33.9 34.6 34.8 0.44", "Zn 52 (4 O) 3.77 40.2 -42.7 -42.8 -44.7 0.91", "O 119 (In2Zn) 3.81 5.15 5.04 4.57 5.33 0.32", "O 72 (In2GaZn) 3.96 2.21 1.82 1.74 1.93 0.69", "O 91 (In2Ga2) 3.96 2.03 2.04 1.96 2.08 0.38", "O 125 (InGa2) 3.97 3.22 3.65 3.53 3.74 0.50", "Zn 55 (4 O) 4.00 -22.3 -26.5 -26.7 -27.8 0.26"]}, "run_times": ["r²SCAN ground state, with core levels and field gradients, in VASP, 2 runs (168 to 169 atoms): 807 to 1,333 s each on 16 vCPUs (AMD EPYC, Intel Xeon).", "LAK ground state, with core levels and field gradients, in VASP (169 atoms): 698 s on 16 vCPUs (Intel Xeon).", "HSE06 ground state, with core levels and field gradients, in VASP (169 atoms): 4,703 s on 16 vCPUs (Intel Xeon)."]}